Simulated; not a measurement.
{"title": "HCl splitting its H–Cl bond, from starts over Cu and O, on bare Cu₂O(111)", "sort": "an etchant's dissociation", "process": "chemical etching, by neutral molecules or atoms in a vacuum, with no ions, light or solvent", "equation": "the surface + HCl(g) → Cl (on 1 Cu) + H (on 1 O), with the surface's Cu78–Cu90 formed, and Cu77–Cu84 parted", "notation": "A star marks an atom that is bound to the rest of the solid, a dot a dangling bond, and (g) one molecule or atom in the gas.", "surface": "bare Cu₂O(111).", "molecules": ["HCl, hydrogen chloride"], "series": [{"series": "A molecule parts over two of the surface's atoms (the proton's relay: none; the surface: bare Cu₂O(111); the atoms to which its halves are drawn: Cu and O)", "what_changes": "the etchant", "here": "HCl"}, {"series": "A molecule parts over two of the surface's atoms (the etchant: HCl; the proton's relay: none; the atoms to which its halves are drawn: a cation and O)", "what_changes": "the surface and its site", "here": "bare Cu₂O(111); Cu and O"}], "method": {"slab": "The slab was cut from the bulk crystal, with 4 trilayers, of which the lowest 2 are held. Its back is bare and relaxed. For this record DFT relaxed all but the 48 held atoms of the slab's 96 (Cu₆₄O₃₂), in a periodic cell of 11.96 by 11.96 Å at 120° (1.24 nm²) that is 25 Å high. The cell's sides and the held atoms' places were set beforehand, with our DFT code, another plane-wave PAW code.", "dft": "Plane-wave PAW DFT in VASP 6.6.1, with a cutoff of 500 eV, the Γ point alone, Gaussian smearing of 0.01 eV and a dipole correction. Each gas is one molecule in a box, at the same cutoff. The PAW datasets are VASP's Cl_h, Cu_GW, H_GW and O_GW_new, whose projectors are applied in real space on slabs. Structures were converged on r²SCAN+rVV10's own forces, to 0.03 eV/Å unless a doubt says otherwise, by our optimiser, in which a learned potential only chooses the next point. Each energy is then a single point from a fresh start, with its total moment held at a whole number. Where a closed shell on a slab had orbitals that polarise easily, or a narrow gap, a start with opposed moments was tried too, and a triplet if that won, if the gap was narrow or, in r²SCAN+rVV10, if one atom had filled and empty levels close together. A molecule with a small gap was tried at other total moments. Other methods began from r²SCAN+rVV10's moments, and on a slab kept an open shell's total. The lowest state is given, and that search can miss a lower one. The values in HSE06-D3(BJ), rev-vdW-DF2 and RPBE are such single points on r²SCAN+rVV10's structures, and not those methods' own minima or saddles. RPBE has no dispersion term, so can put a state that dispersion binds, as it does a large adsorbed molecule, far too high. Short launches in RPBE start each run, seed its spins, and print the charges of r²SCAN+rVV10's orbitals, which they then hold still. Their energies and forces, of which VASP can warn, aren't used. HSE06's exact exchange is on VASP's coarser grid (PRECFOCK = Fast), which by an estimate puts about 1% of such cases off by 0.02 to 0.05 eV, or over 10% of a small value.", "search": "Paths were searched with the potential PET-MAD (PET-MAD-S 1.6, learned from r²SCAN without spin), with D3(BJ) added. From 2 choices of reacting atoms it relaxed 80 poses with the bonds half made, tried to climb from 11 of them to saddles, and drove the bonds from 10 other starts, and found 10 paths, repeats included. One of the lowest paths was then tried in DFT. A lower path, or another reaction altogether, may exist. Any barrier between the gas and the path's start wasn't searched for in DFT. Beside those counts, a second search from 28 new starts, with another learned potential, offered DFT no further path.", "zero_point_terms": "They are harmonic, from the vibrations of 9 atoms at and around the reacting bonds, with all the others held. DFT's are from central differences of 0.03 Å, which soften the turning of an X–H, so that a free H₂'s or HF's reads up to about 200i cm⁻¹. "}, "known_errors": ["This sort of step hasn't been checked against measurements. Where 17 saddles from the same search were set against experiments, mostly for small molecules on silicon and metals, r²SCAN+rVV10's energy from the gas was off by 0.38 eV on average (70% of their mean size), and too low in 16. These checks, and any counts of repeated searches, are from calculations in our DFT code, another code. The quickest 26 of 28 steps that were searched afresh in both codes had the same sort of outcome, though in one a search found only a part of the path. Their r²SCAN+rVV10 barriers and other energies differed by a mean 0.018 eV (under 2%), and by at most 0.05 eV but for two reaction energies (0.13 and 0.28 eV), whose searches probably found different products. The other 2 weren't compared.", "In a random 44 steps with a whole barrier, a harder search from another seed moved that by a mean 0.04 eV (3%), and lowered no highest saddle by over 0.05 eV, but in two it found only a barrier 0.3 or 0.5 eV (5 or 48%) higher. Of eight with a partial or stray path, it lowered one by 1.05 eV (75% of those barriers' mean). Of 11 with no barrier, it gave a saddle in one. ", "Energies are electronic ones, extrapolated to no smearing, with no zero-point, thermal or entropy terms and no spin–orbit coupling. They hold for this slab and coverage, and the slab's size wasn't varied for this case."], "doubts": ["Some of these results are doubtful; see the notes after them."], "reacting_bonds": {"mechanism_searched": "The molecule's Cl is drawn towards Cu, but may end elsewhere. Its H is drawn towards O, but may end elsewhere.", "site_and_mechanism": "over two atoms that aren't bonded", "bonds_to_break": ["Cl97–H98"], "pairs_that_the_search_drew_together": ["Cu77–Cl97", "O94–H98"]}, "outcome": "No barrier was found along this path. DFT followed it downhill to the reacted state. It starts 0.23 eV below the reactants apart, with the gas's nearest atom 2.6 Å from one of the surface's.", "values": [{"quantity": "barrier from the path's start to its end", "definition": "No saddle was found, in r²SCAN+rVV10. The other methods didn't test that.", "eV": {"r²SCAN+rVV10": 0.0}}, {"quantity": "reaction energy", "definition": "The energy of the path's end less that of the reactants apart. It's negative where the step releases energy. The product is the minimum in which this path ends, and may not be the lowest.", "eV": {"r²SCAN+rVV10": -1.85, "HSE06-D3(BJ)": -1.97, "rev-vdW-DF2": -1.62, "RPBE": -1.11}, "agreement": "The slab's 3 methods with dispersion agree on the sign, and span 0.35 eV, or 19% of r²SCAN+rVV10's value. RPBE, without dispersion, has the same sign as r²SCAN+rVV10.", "zero_point_term_to_add_eV": {"r²SCAN+rVV10": 0.14}}], "notes": ["A separate search over sites and conformers found no product of this equation alone that lies more than 0.05 eV below this path's."], "states": {"about": "All of these are r²SCAN+rVV10's, unless a key names another method. An atom's number is its place in the cell, and a bonded neighbour is any atom within about 1.3 times the sum of the covalent radii, which at a saddle can be a mere contact. Energies count from the surface before the step, with any arriving gas far away. Stiff vibrations are the harmonic ones above 1300 cm⁻¹, of the atoms around the reacting bonds alone. A slab's gap and edges are those of the whole thin slab at its k-points, surface states and underside included, so they aren't the material's own. Where a molecule has no bound empty level, its LUMO is a state of its box. The dipole is the whole cell's, and is positive where its positive end is on top. Bader's charges are from VASP's smooth valence density, in basins that critic2 found, and in tests lay up to 0.23 e from those of our DFT code (about 6% of Si's, and 10% of H's). ", "in_order": [{"state": "the surface before the step", "is": "a minimum", "bonded_neighbours_Å": {"Cu77": "O69 1.91, Cu86 2.38, Cu58 2.46, Cu84 2.51, Cu89 2.66, Cu64 2.76", "O94": "Cu86 1.80, Cu82 1.80, Cu89 1.80"}, "bader_charges_e": {"Cu77": 0.31, "O94": -1.04}, "gap_eV": {"r²SCAN+rVV10": 0.88, "HSE06-D3(BJ)": 2.05}, "band_edges_from_the_vacuum_eV": {"r²SCAN+rVV10": {"highest_filled": -5.2, "lowest_empty": -4.31}, "HSE06-D3(BJ)": {"highest_filled": -5.84, "lowest_empty": -3.79}}, "dipole_e_Å": 0.02}, {"state": "the arriving gas", "is": "a molecule of HCl", "lengths_Å": {"Cl97–H98": 1.28}, "stiff_vibrations_per_cm": [2979], "bonded_neighbours_Å": {"Cl97": "H98 1.28", "H98": "Cl97 1.28"}, "bader_charges_e": {"Cl97": -0.3, "H98": 0.3}, "homo_lumo_gap_eV": {"r²SCAN+rVV10": 7.79, "HSE06-D3(BJ)": 8.3}}, {"state": "the path's start", "is": "no minimum, but the point from which DFT's free relaxation began, as the potential's search placed it", "energy_eV": -0.23, "lengths_Å": {"Cl97–H98": 1.28, "Cu77–Cl97": 4.06, "O94–H98": 2.57}}, {"state": "the path's end", "is": "a minimum", "energy_eV": -1.85, "lengths_Å": {"Cl97–H98": 2.64, "Cu77–Cl97": 2.1, "O94–H98": 0.97}, "stiff_vibrations_per_cm": [3641], "bonded_neighbours_Å": {"Cu77": "O69 1.85, Cl97 2.10, Cu86 2.65, Cu89 2.73, Cu58 2.80, Cu81 2.80", "O94": "H98 0.97, Cu82 1.85, Cu89 1.91, Cu86 1.93", "Cl97": "Cu77 2.10", "H98": "O94 0.97"}, "bader_charges_e": {"Cu77": 0.49, "O94": -1.23, "Cl97": -0.59, "H98": 0.68, "sum over the atoms from the gas": 0.09}, "gap_eV": {"r²SCAN+rVV10": 0.84, "HSE06-D3(BJ)": 1.93}, "dipole_e_Å": -0.04, "other_bonds_since_the_reactants": "Cu58–Cu86, Cu77–Cu81, Cu78–Cu90 and Cu80–Cu88 formed, and Cu77–Cu84 and Cu78–Cu92 parted"}]}, "structures": {"about": "Positions in Å of the reacting groups and the atoms that hold them, with the vacuum along +z. The minima and saddles are r²SCAN+rVV10's. The slab is periodic in its plane, so two bonded atoms may be printed a cell apart.", "the path's start": "Cu58 7.20 9.88 11.32; O69 5.70 10.68 12.12; Cu77 6.15 9.50 13.54; Cu81 7.04 12.67 13.96; Cu82 10.38 7.63 13.98; Cu84 4.43 7.65 13.87; Cu86 7.46 7.57 14.03; Cu89 8.66 10.01 13.97; O94 8.92 8.38 14.73; Cl97 6.83 9.46 17.54; H98 7.89 8.96 17.01", "the path's end": "Cu58 7.22 9.83 11.48; O69 5.68 10.68 12.11; Cu77 5.95 10.38 13.92; Cu81 7.02 12.96 14.14; Cu82 10.28 7.70 13.86; Cu84 4.10 7.70 13.87; Cu86 7.30 8.10 13.68; Cu89 8.67 10.55 13.66; O94 8.92 8.82 14.44; Cl97 6.35 9.92 15.93; H98 8.73 8.91 15.39"}, "notes_on_the_results": {"doubts": ["This is the stoichiometric face, whose singly bonded Cu have sunk sideways, 1.6 Å from their sites, and move easily. A face without them may be more stable, and wasn't tried.", "By the path's end, Cu78–Cu90 and Cu80–Cu88 formed, and Cu78–Cu92 parted too. The search didn't ask for that, and the energies include it."]}, "run_times": ["search for the step's paths with the learned potential PET-MAD and D3(BJ) (98 atoms): 721 s on 16 vCPUs (AMD EPYC).", "starts for a second search with the learned potential PET-MAD and D3(BJ) (98 atoms): 347 s on 8 vCPUs (AMD EPYC).", "searches for saddles and their ends with a learned potential, and not DFT (98 atoms): 18 s on one shared H100.", "r²SCAN+rVV10 relaxation in VASP, with the learned potential PET-MAD choosing the steps, 3 runs (96 to 98 atoms): 1,013 to 1,274 s each on 32 vCPUs (AMD EPYC).", "r²SCAN+rVV10 single point in VASP, after a rough start in RPBE, 5 runs (96 to 98 atoms): 1,722 to 2,649 s each on 32 vCPUs (AMD EPYC).", "r²SCAN+rVV10 relaxation of a molecule in VASP, with the learned potential PET-MAD choosing the steps (2 atoms): 57 s on 8 vCPUs (AMD EPYC).", "r²SCAN+rVV10 single point of a molecule in VASP, after a rough start in RPBE (2 atoms): 91 s on 8 vCPUs (AMD EPYC).", "r²SCAN+rVV10 search for saddles and their ends in VASP, with the learned potential PET-MAD choosing the steps (98 atoms): 5,279 s on 32 vCPUs (AMD EPYC).", "search for the lowest product with the learned potential PET-MAD and D3(BJ) (98 atoms): 290 s on 16 vCPUs (AMD EPYC).", "rev-vdW-DF2 single point of a molecule in VASP, after a rough start in RPBE (2 atoms): 48 s on 8 vCPUs (AMD EPYC).", "RPBE single point of a molecule in VASP, after a rough start in RPBE (2 atoms): 26 s on 8 vCPUs (AMD EPYC).", "HSE06-D3(BJ) single point of a molecule in VASP, after a rough start in RPBE (2 atoms): 37 s on 8 vCPUs (AMD EPYC).", "rev-vdW-DF2 single point in VASP, after a rough start in RPBE, 2 runs (96 to 98 atoms): 1,150 to 1,266 s each on 16 vCPUs (AMD EPYC, Intel Xeon).", "RPBE single point in VASP, after a rough start in RPBE, 2 runs (96 to 98 atoms): 627 to 961 s each on 16 vCPUs (AMD EPYC, Intel Xeon).", "HSE06-D3(BJ) single point in VASP, after a rough start in RPBE, 2 runs (96 to 98 atoms): 3,445 to 4,339 s each on 32 vCPUs (AMD EPYC).", "r²SCAN+rVV10 force constants by finite differences in VASP, 2 runs (96 to 98 atoms): 3,886 to 5,231 s each on 32 vCPUs (AMD EPYC).", "r²SCAN+rVV10 force constants by finite differences in VASP (2 atoms): 359 s on 8 vCPUs (AMD EPYC)."]}